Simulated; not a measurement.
{"formula": "Li2Ag4P6O18·2H2O", "space_group": "P-1", "property": "electric field gradients and quadrupole couplings", "method": {"name": "r²SCAN", "program": "dft", "known_error": "In our tests on 74 crystals, 83 quadrupole couplings of various elements lay typically 10% from the measured ones, and within 25% four times in five, though small ones can be far off."}, "notes": ["The gradients are for atoms at rest. Vzz is the tensor's principal value of largest size. A coupling is the size of eQVzz/h, for the isotope's tabulated quadrupole moment Q (Stone, IAEA, INDC(NDS)-0833, 2021). A site's number counts its element's sites in the structure's order.", "Our tests had no ²H. Where water or a CH₃, NH₃ or NH₄ group turns, a measured coupling is an average, and can be far smaller.", "The remaining notes are on the crystal's structure and ground state.", "r²SCAN puts Cu's and Ag's filled d levels too high, so such a compound's gap is typically 0.8 to 1.5 eV too narrow, and can close."], "caution": "Some of these results are doubtful; see the notes after them.", "values": {"sites": {"Li": {"Vzz_1e21_V_per_m2": 0.038, "asymmetry": 0.84, "Vzz_axis": "at 60° to its shortest bond (to O)", "isotope": "7Li", "quadrupole_coupling_size_MHz": 0.037, "highest_NQR_line_MHz": 0.02}, "Ag1": {"Vzz_1e21_V_per_m2": 9.67, "asymmetry": 0.74}, "Ag2": {"Vzz_1e21_V_per_m2": -6.81, "asymmetry": 0.84}, "H1": {"Vzz_1e21_V_per_m2": 3.53, "asymmetry": 0.1, "isotope": "2H", "quadrupole_coupling_size_MHz": 0.244, "highest_NQR_line_MHz": 0.189}, "H2": {"Vzz_1e21_V_per_m2": 3.35, "asymmetry": 0.12, "isotope": "2H", "quadrupole_coupling_size_MHz": 0.231, "highest_NQR_line_MHz": 0.18}, "P1": {"Vzz_1e21_V_per_m2": -7.58, "asymmetry": 0.45}, "P2": {"Vzz_1e21_V_per_m2": -8.09, "asymmetry": 0.58}, "P3": {"Vzz_1e21_V_per_m2": -7.35, "asymmetry": 0.65}, "O1": {"Vzz_1e21_V_per_m2": 13.3, "asymmetry": 0.46, "isotope": "17O", "quadrupole_coupling_size_MHz": 8.26, "highest_NQR_line_MHz": 2.39}, "O2": {"Vzz_1e21_V_per_m2": 13.8, "asymmetry": 0.35, "isotope": "17O", "quadrupole_coupling_size_MHz": 8.53, "highest_NQR_line_MHz": 2.5}, "O3": {"Vzz_1e21_V_per_m2": 7.85, "asymmetry": 0.42, "isotope": "17O", "quadrupole_coupling_size_MHz": 4.86, "highest_NQR_line_MHz": 1.41}, "O4": {"Vzz_1e21_V_per_m2": 7.83, "asymmetry": 0.13, "isotope": "17O", "quadrupole_coupling_size_MHz": 4.85, "highest_NQR_line_MHz": 1.45}, "O5": {"Vzz_1e21_V_per_m2": 8.23, "asymmetry": 0.42, "isotope": "17O", "quadrupole_coupling_size_MHz": 5.09, "highest_NQR_line_MHz": 1.48}, "O6": {"Vzz_1e21_V_per_m2": 7.76, "asymmetry": 0.25, "isotope": "17O", "quadrupole_coupling_size_MHz": 4.8, "highest_NQR_line_MHz": 1.42}, "O7": {"Vzz_1e21_V_per_m2": -11.3, "asymmetry": 0.88, "isotope": "17O", "quadrupole_coupling_size_MHz": 7.01, "highest_NQR_line_MHz": 1.89}, "O8": {"Vzz_1e21_V_per_m2": 14.8, "asymmetry": 0.3, "isotope": "17O", "quadrupole_coupling_size_MHz": 9.13, "highest_NQR_line_MHz": 2.69}, "O9": {"Vzz_1e21_V_per_m2": 8.2, "asymmetry": 0.09, "isotope": "17O", "quadrupole_coupling_size_MHz": 5.07, "highest_NQR_line_MHz": 1.52}, "O10": {"Vzz_1e21_V_per_m2": 7.95, "asymmetry": 0.31, "isotope": "17O", "quadrupole_coupling_size_MHz": 4.92, "highest_NQR_line_MHz": 1.45}}}, "structure": {"cell": {"a": 7.589, "b": 7.609, "c": 8.392, "alpha": 72.93, "beta": 74.2, "gamma": 71.98}, "sites": [["Li", "2i", 0.0926, 0.2932, 0.3337], ["Ag", "2i", 0.3469, 0.5641, 0.402], ["Ag", "2i", 0.4196, 0.302, 0.9847], ["H", "2i", 0.2255, 0.0156, 0.1747], ["H", "2i", 0.3781, -0.0034, 0.2672], ["P", "2i", 0.1001, 0.7135, 0.0936], ["P", "2i", 0.2633, 0.1735, 0.6723], ["P", "2i", 0.2604, 0.7586, 0.7317], ["O", "2i", 0.0969, 0.7901, 0.894], ["O", "2i", 0.1122, 0.1716, 0.8473], ["O", "2i", 0.1201, 0.5054, 0.1455], ["O", "2i", 0.1755, 0.2985, 0.5268], ["O", "2i", 0.17, 0.7295, 0.6075], ["O", "2i", 0.2366, 0.7904, 0.1363], ["O", "2i", 0.2746, 0.0931, 0.2183], ["O", "2i", 0.3171, 0.9563, 0.6601], ["O", "2i", 0.4356, 0.207, 0.6997], ["O", "2i", 0.4305, 0.6128, 0.7867]], "relaxed_in": "r²SCAN", "starting_structure": "a measured one from the Crystallography Open Database"}, "ground_state": {"method": "r²SCAN", "program": "dft", "energy_above_hull_meV_per_atom": 15, "magnetic_order": "none"}, "notes_on_the_results": {"notes": ["Where the asymmetry is near 1, Vzz's sign and axis say little."]}, "run_times": {"this_property": ["r²SCAN single point with electric field gradients (36 atoms, 100 k-points): 23 s on 16 vCPUs (AMD EPYC)."]}}